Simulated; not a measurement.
{"property": "adsorption energy", "adsorbate": "HCl", "adsorbate_name": "hydrogen chloride", "adsorbate_formula": "HCl", "surface": "bare Mo(110)", "series": ["Adsorption of the hydrides of Si, P, S and Cl on bare Mo(110), changing the element", "Adsorption of the hydrogen halides on bare Mo(110), changing the halogen", "Adsorption of chlorinating gases on bare Mo(110), changing the gas", "Adsorption of HCl on the close-packed faces of bare metals, changing the metal", "Adsorption of HCl on the metals, nitrides and oxides that meet in selective deposition, changing the surface"], "definition": "The energy of the slab with one adsorbate, less those of the relaxed clean slab and the free adsorbate, so that a negative one means binding. It has no zero-point, thermal or spin–orbit term.", "method": "Plane-wave PAW DFT, with a dipole correction and Gaussian smearing of 0.2 eV, extrapolated to none. r²SCAN+rVV10 relaxed the slabs at a cutoff of 570 eV with a Γ-centred 3×3 mesh. rev-vdW-DF2, vdW-DF2 and RPBE each relaxed the lowest structure and its references again, with no search of its own (so a looser form may be lower in it) and with the slab scaled to its own lattice, at 510 eV (570 for vdW-DF2). The free adsorbate is in a box, at Γ with 0.01 eV of smearing. The DFT code's cutoffs are the middle of a smooth edge, and its single points have its search for lower electronic states. The slab's runs have no spin.", "slab": "The slab was cut from the bulk crystal, with 4 atomic layers. The lowest 2 are held at the bulk's places. Its cell has 64 Mo, and one adsorbate on one side, which is 0.89 per nm².", "search": "The learned potential PET-MAD with D3 and another learned potential proposed poses from 208 starts and 44 further moves. DFT took a few steps in 12 trials, and went on to relax 5. The search was for the whole molecule, and didn't look for its reactions, whose products may lie much lower. Starts were put in contact, so a barrier may lie between the gas and a structure here.", "known_errors": "Against 16 measured energies of NH₃ and small organic molecules on Cu, Ag, Au and Pt, r²SCAN+rVV10 failed our check. It missed them by 0.22 eV on average (31% of their mean), always binding too strongly, and changes between like cases by 0.22 eV (42%). The other methods' errors in the energies were 11% in rev-vdW-DF2, 34% in vdW-DF2 and 55% in RPBE (4 cases). None of those adsorbates had Cl. Against the RPA on its own structures, on Cu, Ru, Mo and TiN, r²SCAN+rVV10 bound molecules more strongly by 0.42 eV on average (44%, in 38 cases), and atoms and radicals by 0.45 eV (12%, in 17). rev-vdW-DF2 did so by 21% and 13%. In 70 random cases, two searches that were at least as thorough as this one differed by over 0.05 eV in five (by up to 1.2 eV, or about 50%), and in a sixth only one of them found a minimum with the molecule whole. So a lower structure is missed in a few per cent or more. In 25 cases, 1.3 to 2 times the area moved the energy by 0.02 eV on average (1%), and 0.19 at most. On ten metallic faces two more held layers moved CO's and O's energies by 0.06 eV on average (2%), and by 0.13 at most.", "adsorption_energy_eV": {"r²SCAN+rVV10": -0.43, "rev-vdW-DF2": -0.36, "vdW-DF2": -0.2, "RPBE": -0.05}, "agreement": "The 4 functionals agree on the sign. They span 0.38 eV, or 88% of r²SCAN+rVV10's value.", "lower_product_from_another_start": {"about": "So in r²SCAN+rVV10 the whole adsorbate is at best metastable. The barrier to this wasn't calculated and may be high, and other products may lie lower.", "binding": "It is split into Cl (bonded to the surface's Mo) and H (bonded to the surface's Mo). Within the adsorbate 1 Cl–H bond opened.", "energy_from_the_same_zero_eV": {"r²SCAN+rVV10": -3.11, "rev-vdW-DF2": -2.85, "vdW-DF2": -2.43, "RPBE": -2.25}}, "in_r²SCAN+rVV10": {"geometry": {"about": "A bond here is a distance within 0.4 Å of the sum of two covalent radii, or 0.3 Å with H.", "binding": "Its Cl is bonded to 1 Mo of the surface.", "bonds_to_the_surface": {"adsorbate Cl to surface Mo": {"ang": [2.67], "bond_index_ICOBI": [0.23]}}, "height_of_its_lowest_Cl_over_the_outermost_Mo_ang": 2.75, "its_most_changed_bonds_free_and_adsorbed_ang": {"Cl–H": [[1.278, 1.295]]}, "largest_move_in_the_slab_but_for_H_ang": {"Mo": 0.08}, "shortest_distance_to_its_periodic_images_ang": 10.2}, "parts_of_the_energy_eV": {"straining_the_slab": 0.05, "straining_the_adsorbate": 0.0, "joining_the_two_in_those_shapes": -0.48}, "rVV10's_term_within_the_whole_eV": -0.17, "bader_charges_e": {"net_on_the_adsorbate's_atoms": -0.02, "at_its_closest_bonds_before_and_after": {"adsorbate Cl": [-0.29, -0.33], "surface Mo": [-0.07, 0.08]}}, "dipole_of_the_free_adsorbate_debye": 1.12, "work_function_clean_and_covered_eV": [4.74, 4.32], "d_band_centre_of_the_clean_site_from_the_fermi_level_eV": {"Mo": -0.22}, "vibrations": {"about": "Harmonic and unscaled. The slab is fixed but for atoms bonded to the adsorbate (unless 6.5 or more times as heavy as their partner), so some modes are partly the slab's. The zero-point change is with all of it fixed. The adsorbed list has only modes with over 12% of their kinetic energy on the adsorbate. Modes against the surface are rough, and those under 100 cm⁻¹ aren't listed.", "free_per_cm": [2974], "adsorbed_per_cm": [2758, 321, 170, 134, 119, 118], "change_of_zero_point_energy_on_adsorption_eV": 0.03}, "other_relaxed_structures": [{"binding": "Its Cl is bonded to 2 Mo of the surface.", "closest_bonds": ["adsorbate Cl to surface Mo, 2.69 Å", "adsorbate Cl to surface Mo, 2.73 Å"], "energy_from_the_same_zero_eV": -0.4}], "structure": {"about": "In Å, from the slab's nearest atom, with z along the outward normal.", "cell_ang": [[10.891, 0.0, 0.0], [-3.63, 10.268, 0.0], [0.0, 0.0, 24.0]], "adsorbate": ["Cl -0.04 -0.06 2.67", "H 0.71 0.97 2.89"], "nearest_atoms_of_the_slab": ["Mo 0.00 0.00 0.00", "Mo 1.83 2.58 -0.09", "Mo 2.74 0.01 -0.10", "Mo -0.91 2.58 -0.09", "Mo 0.91 -2.58 -0.10", "Mo -2.74 0.00 -0.10", "Mo -1.82 -2.58 -0.09", "Mo 4.54 2.57 -0.07", "Mo -0.91 -1.28 -2.21", "Mo 0.91 5.14 -0.07"]}}, "as_the_other_functionals_relaxed_it": {"rev-vdW-DF2": {"lattice_longer_by_percent": 0.1, "bond_from_its_Cl_to_Mo_ang": 2.68}, "vdW-DF2": {"lattice_longer_by_percent": 2.7, "binding": "Its Cl is near enough to the surface's Mo for a long or partial bond.", "distance_from_its_Cl_to_Mo_ang": 2.98}, "RPBE": {"lattice_longer_by_percent": 1.0, "binding": "No atom of it is within bonding distance of the surface, and it has no ordinary hydrogen bond.", "distance_from_its_H_to_Mo_ang": 3.2}}, "orbital_levels_from_the_vacuum_eV": {"about": "An empty level within 1.2 eV of the vacuum is left out.", "r²SCAN+rVV10": {"free_adsorbate": {"highest_filled": -8.34}}}, "runs_below": "They are those on the slab with its adsorbate, and any that ran out of memory. The references' had like inputs, and are left out with their warnings. The first steps were stopped after six on purpose, which the DFT code can call a failure.", "run_times": ["relaxations with a learned potential, and not DFT, 2 runs (66 atoms): 1 to 14 s each on one shared H100.", "anneals by molecular dynamics, and relaxations with a learned potential, and not DFT (66 atoms): 27 s on one shared H100.", "search for poses with the learned potential PET-MAD-S 1.6.0 and D3 (66 atoms): 372 s on 16 vCPUs (AMD EPYC).", "r²SCAN+rVV10 first steps from several poses in the DFT code, 4 runs (66 atoms): 423 to 852 s each on 8 vCPUs (AMD EPYC).", "r²SCAN+rVV10 relaxation, 3 runs (66 atoms): 191 to 870 s each on 8 vCPUs (AMD EPYC).", "r²SCAN+rVV10 forces at displaced structures, for vibrations, in the DFT code (66 atoms): 1,439 s on 8 vCPUs (AMD EPYC).", "r²SCAN+rVV10 single point, 3 runs (66 atoms): 211 to 435 s each on 8 vCPUs (AMD EPYC).", "rev-vdW-DF2 relaxation, 2 runs (66 atoms): 111 to 135 s each on 8 vCPUs (AMD EPYC).", "rev-vdW-DF2 single point, 2 runs (66 atoms): 67 to 69 s each on 8 vCPUs (AMD EPYC).", "vdW-DF2 relaxation, 2 runs (66 atoms): 172 to 387 s each on 8 vCPUs (AMD EPYC).", "vdW-DF2 single point, 2 runs (66 atoms): 82 to 92 s each on 8 vCPUs (AMD EPYC).", "RPBE relaxation, 2 runs (66 atoms): 122 to 557 s each on 8 vCPUs (AMD EPYC).", "RPBE single point, 2 runs (66 atoms): 63 to 67 s each on 8 vCPUs (AMD EPYC)."]}